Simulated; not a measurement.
{"formula": "Sr2FeTeO6", "space_group": "P-1", "property": "electric field gradients and quadrupole couplings", "method": {"name": "r²SCAN+U (U = 2.5 eV on Fe)", "program": "dft", "known_error": "In our tests on 74 crystals, none a known magnet or with a U, 83 quadrupole couplings lay typically 10% from the measured ones, but small ones can be far off, and in four salts with nearly degenerate d orbitals Fe's Mössbauer splittings were mostly 1.6 to 3 times too large."}, "notes": ["The gradients are for atoms at rest. Vzz is the tensor's principal value of largest size. A coupling is the size of eQVzz/h, for the isotope's tabulated quadrupole moment Q (Stone, IAEA, INDC(NDS)-0833, 2021). A site's number counts its element's sites in the structure's order.", "Spin–orbit coupling is left out, which can move the gradients at and beside Te. In our tests it moved some heavy elements' by next to nothing, and Bi's in Bi₂Se₃ by over half.", "The gradients are those of the magnetic state, whose order, uneven filling of the orbitals or slight distortion can give a site a gradient or an asymmetry that the structure's symmetry forbids. Where it makes a site's atoms differ, the largest is given. An NQR line leaves out the hyperfine field of that order, which would split it.", "The remaining notes are on the crystal's structure and ground state.", "In our tests on oxides, the gap in r²SCAN with a U missed measured ones by 0.5 eV on average, and was about as often too wide as too narrow.", "r²SCAN+U can choose the wrong magnetic order, or give one to a crystal that really has none.", "With a U, an order of the d orbitals can distort a crystal far more than it really does."], "caution": "The crystal's structure or ground state is in some doubt; see the notes after the results.", "structure": {"cell": {"a": 5.616, "b": 5.631, "c": 5.638, "alpha": 91.07, "beta": 119.08, "gamma": 119.17}, "sites": [["Sr", "2i", 0.4926, 0.2453, 0.7454], ["Fe", "1a", 0, 0, 0], ["Te", "1g", 0, 0.5, 0.5], ["O", "2i", 0.0039, 0.2304, 0.2858], ["O", "2i", 0.0746, 0.3272, 0.7965], ["O", "2i", 0.47, 0.7722, 0.6949]], "relaxed_in": "r²SCAN+U (U = 2.5 eV on Fe)", "starting_structure": "a calculated one from the Alexandria database"}, "values": {"sites": {"Sr": {"Vzz_1e21_V_per_m2": -3.79, "asymmetry": 0.4, "isotope": "87Sr", "quadrupole_coupling_size_MHz": 27.9, "highest_NQR_line_MHz": 4.59}, "Fe": {"Vzz_1e21_V_per_m2": 16.5, "asymmetry": 0.01}, "Te": {"Vzz_1e21_V_per_m2": 5.19, "asymmetry": 0.06}, "O1": {"Vzz_1e21_V_per_m2": 10.9, "asymmetry": 0.0, "Vzz_axis": "along its bonds to Fe and Te", "isotope": "17O", "quadrupole_coupling_size_MHz": 6.77, "highest_NQR_line_MHz": 2.03}, "O2": {"Vzz_1e21_V_per_m2": 11.6, "asymmetry": 0.07, "Vzz_axis": "towards a neighbouring Te", "isotope": "17O", "quadrupole_coupling_size_MHz": 7.17, "highest_NQR_line_MHz": 2.15}, "O3": {"Vzz_1e21_V_per_m2": 11.5, "asymmetry": 0.05, "Vzz_axis": "towards a neighbouring Te", "isotope": "17O", "quadrupole_coupling_size_MHz": 7.11, "highest_NQR_line_MHz": 2.13}}}, "ground_state": {"method": "r²SCAN+U", "program": "dft", "energy_above_hull_meV_per_atom": 18, "magnetic_order": "antiferromagnetic"}, "notes_on_the_results": {"notes": ["By Löwdin's projections, O1's p orbital along the axis of Vzz holds 1.53 electrons, and the two across it 1.79 each on average; O2's p orbital along the axis of Vzz holds 1.51 electrons, and the two across it 1.79 each on average; O3's p orbital along the axis of Vzz holds 1.51 electrons, and the two across it 1.79 each on average. These counts move charge from anions to cations, so they compare only between sites with like neighbours, and to about 0.03 electron. In our tests such counts followed large changes of a gradient, but not always those of about 10%.", "The remaining notes are on the crystal's structure and ground state.", "The crystal's relaxation began in space group C2/m with 10 atoms in the primitive cell, and didn't keep that symmetry.", "The electrons with a U may settle in several states, and this is the lowest that a search found in this cell."]}, "run_times": {"this_property": ["r²SCAN+U single point with electric field gradients (20 atoms, 192 k-points, spin-polarised): 33 s on 16 vCPUs (AMD EPYC).", "r²SCAN+U single point (20 atoms, 192 k-points, spin-polarised): 69 s on 16 vCPUs (AMD EPYC).", "Together these used 27 vCPU-minutes."]}}